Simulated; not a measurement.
{"series": "Guests making the same hops into vacancies of amorphous Ta₃₆Si₁₄N₅₀, in which only the guest changes", "guest": "W", "host": "amorphous Ta₃₆Si₁₄N₅₀", "what": "One W atom on a site of Ta, hopping into a vacancy of that site's element beside it. A real glass needn't diffuse by vacancies, which can close up, above all when it's warm.", "method": "Plane-wave PAW DFT in our DFT code, in neutral cells at the host's own lattice, with a Gaussian smearing of 0.1 eV and no vibrational terms. r²SCAN relaxed the atoms to about 0.025 eV/Å, and ran climbing-image elastic bands to 0.06, at the one k-point (¼, ¼, ¼) and without the program's default test that a top has only one unstable direction. Its energies are single points with a search for lower electronic states, on a shifted 2×2×2 mesh, with a smooth cutoff centred on 510 eV, and are extrapolated to no smearing. PBEsol and RPBE have the same structures, scaled to the host's volume in that functional, with no relaxation or search of their own, so a very low barrier can come out negative. They start from r²SCAN's state, or for a foreign guest from V to Ni afresh, with a moment on it.", "search": "The learned potential PET-MAD-S 1.6 tried 24 random vacancies, each with up to three of its nearest like atoms. 20 stayed open at both ends of a hop with a barrier, and each took its easiest such hop. r²SCAN ran 12 of them for the host's own atom, and these are among those that it confirmed. So they aren't a fair sample of all its sites, and probably favour that atom over a guest. A guest starts from that atom's band. The potential also relaxed three bowed paths for it, and r²SCAN ran the lowest that went another way, if that was about as low. Other neighbours' hops, and the vacancy's way back round the guest, weren't tried.", "definitions": "The substitution energy is that of exchanging a host atom for the guest, with both elements as reservoirs. It and the binding count from any lower state to which the host relaxed once its atom was put back (host_settled_by_eV). A vacancy's formation energy is against its own element too. The binding is positive where the guest makes the vacancy cheaper to form. The barrier is the path's top over its start. The activation over the host's own atom is the guest's barrier, less that atom's on the same hop and less the binding. An element's reference is its crystal, relaxed in each functional: body-centred cubic W; body-centred cubic Ta. A rate is (kT/h) exp(−barrier/kT), with that prefactor assumed, for a guest that is already at the start. It ignores the hop back, and so is no rate of diffusion. Neighbours lie within 0.45 Å of the sum of the two covalent radii. Charges and volumes are Bader's, and are null where the program warned of unstable basins at or beside the guest, and for Be, whose charges proved erratic. Moments are Hirshfeld's, and in a host that is otherwise no magnet a small one on the cell alone may be an artefact. atoms_near lists those within 3.6 Å of the guest, by their x, y and z from it in Å. band is at the one k-point, and gives each image's distance of the guest from its start in Å, and its energy in eV. Of the other bands, an unfinished one was usually stopped as too high, so its top is no saddle, and one to no well ends under 0.05 eV below its top. band's_warnings are the program's own codes. estimated_change_at_a_relaxed_volume_eV comes from the pressures and the bulk modulus, and isn't included in any value.", "lab_check": "This sort of host hasn't been checked. In metallic glasses, changes between guests in the main method's mean activation over the host's own atom missed those in measured activation energies of diffusion by 105% of their size.", "known_errors": "Sites differ, and one guest's barriers in one host scatter by a median 60% of their mean. A missed path leaves a barrier too high. Twice as many bowed paths from another seed moved 48 barriers by a mean of 0.000 eV (0.0% of their mean size). Going from the one k-point to the mesh moved 1309 barriers of voids and vacancies by a mean of 0.05 eV (5% of their mean size), and a 3×3×3 mesh then moved 16 voids' barriers by a mean of 0.02 eV (1% of their mean size). VASP's r²SCAN, on the same structures, differed from 23 barriers by a mean of 0.005 eV (0.5% of their mean size). The test of a top's order left 13 voids' barriers unchanged, 12 of them in metallic glasses. Three more, in trial cells of nitrides, gave no comparison, as the repeat found a lower start. No larger cell was tried.", "the_host": {"cells": "3 periodic cells with no surface, chosen from four or five for a low energy and no strong Bragg peak, though so small a cell can be partly ordered or demixed. Learned potentials quenched them from the melt (NEP89, under 1 GPa, at about 500 K/ps; PET-MAD-S 1.6 at about 200 K/ps), with springs to keep hot anions from pairing. The learned PET-MAD-S 1.6 annealed each briefly and kept whichever of 320 or more local disturbances, swaps of unlike atoms among them, lowered it, and r²SCAN relaxed it to about zero stress. Such a glass can still settle further, and a deposited film can be more porous, less pure or crystalline.", "atoms_in_a_cell": {"N": 56, "Si": 16, "Ta": 40}, "in_r²SCAN_without_spin": {"density_g_cm3": 10.23, "one_cell's_rough_bulk_modulus_GPa": 190, "states_at_the_Fermi_level_per_eV_and_atom": 0.2}}, "over_the_hops": {"on_Ta_sites": {"substitution_energy_eV": {"count": 1, "mean": {"r²SCAN": 1.08, "PBEsol": 0.96, "RPBE": 0.99}, "methods'_agreement_beyond_0.05_eV": {"on_each_member's_sign": {"agree": 1, "disagree": 0}}}, "binding_to_the_vacancy_eV": null, "barrier_eV": {"count": 1, "mean": {"r²SCAN": 1.71, "PBEsol": 1.59, "RPBE": 1.6}, "methods'_agreement_beyond_0.05_eV": {"on_each_member's_sign": {"agree": 1, "disagree": 0}}}, "activation_over_the_host's_own_atom_eV": null}}, "hops": [{"hop": 1, "cell": 2, "between_sites_of": "Ta", "no_binding": "Beside the vacancy the guest led to an arrangement that is lower for the host's own atom too, and that gain would count as binding.", "barrier_eV": {"r²SCAN": 1.71, "PBEsol": 1.59, "RPBE": 1.6}, "end_over_start_eV": {"r²SCAN": 0.32, "PBEsol": 0.19, "RPBE": 0.33}, "substitution_energy_eV": {"r²SCAN": 1.08, "PBEsol": 0.96, "RPBE": 0.99}, "barrier_of_the_host's_own_atom_eV": {"r²SCAN": 1.01, "PBEsol": 0.99, "RPBE": 1.01}, "vacancy's_formation_energy_with_no_guest_eV": {"r²SCAN": 2.25, "PBEsol": 2.56, "RPBE": 1.8}, "log10_of_the_hop's_rate_per_s": {"100 °C": {"r²SCAN": -10.2, "PBEsol": -8.6, "RPBE": -8.7, "spread": 1.6}, "400 °C": {"r²SCAN": 0.4, "PBEsol": 1.2, "RPBE": 1.2, "spread": 0.8}}, "in_r²SCAN": {"with_no_vacancy": {"distance_from_the_site_Å": 0.1, "neighbours": {"N": {"count": 5, "shortest_Å": 2.05, "mean_Å": 2.13}, "Ta": {"count": 8, "shortest_Å": 2.7, "mean_Å": 3.08}}, "charge_e": 1.35, "volume_Å³": 12.9, "moment_μB": 0.0}, "at_the_start": {"neighbours": {"N": {"count": 5, "shortest_Å": 1.93, "mean_Å": 2.13}, "Si": {"count": 1, "shortest_Å": 3.17, "mean_Å": 3.17}, "Ta": {"count": 8, "shortest_Å": 2.68, "mean_Å": 3.23}}, "charge_e": 1.64, "volume_Å³": 13.1, "moment_μB": 0.0, "atoms_near": "N 0.84 -1.38 1.05; N -1.44 0.81 1.13; N -1.52 -1.35 -0.71; N -0.88 1.32 -1.58; N 0.94 -0.76 -1.97; Ta 1.70 1.90 0.82; Ta 2.42 0.59 -1.60; Ta 2.37 -0.53 1.95; Ta -2.62 0.14 -1.74; Si 0.22 -2.96 1.09; Ta -0.47 -2.14 -2.31; N 1.80 2.53 -1.12; Si -1.52 2.54 1.46; N 0.24 2.93 1.71; Ta -0.17 3.23 -1.18; N 0.21 -3.48 -0.56"}, "at_the_top": {"neighbours": {"N": {"count": 5, "shortest_Å": 1.82, "mean_Å": 2.13}, "Si": {"count": 1, "shortest_Å": 2.7, "mean_Å": 2.7}, "Ta": {"count": 5, "shortest_Å": 2.76, "mean_Å": 3.14}}, "charge_e": 1.7, "volume_Å³": 13.6, "moment_μB": 0.0, "atoms_near": "N -0.34 1.76 -0.28; N 1.95 -0.60 -0.12; N 0.01 -1.96 0.67; N -0.25 -0.54 -2.04; N 0.28 0.70 2.49; Si 1.45 -2.25 -0.35; Ta -2.47 1.22 -0.14; Ta -2.06 -1.85 1.03; Ta -2.02 -1.50 -1.88; Ta -1.63 0.84 2.71; N 2.67 1.47 1.54; Si -0.45 3.47 0.01; Ta -1.33 1.02 -3.16"}, "moving_most_across_the_top": "the guest", "at_the_end": {"neighbours": {"N": {"count": 5, "shortest_Å": 1.87, "mean_Å": 2.03}, "Si": {"count": 2, "shortest_Å": 2.86, "mean_Å": 2.87}, "Ta": {"count": 5, "shortest_Å": 3.07, "mean_Å": 3.3}}, "charge_e": 2.17, "volume_Å³": 12.5, "moment_μB": 0.2, "cell's_moment_μB": 0.3}, "jump_Å": 2.43, "neighbours_left_behind": 8, "other_atoms_that_moved_over_1_Å": [], "band": [[0.0, 0.0], [0.6, 0.15], [1.4, 1.09], [2.0, 0.22], [2.0, 0.5], [2.0, 1.31], [2.0, 1.66], [2.3, 0.61], [2.4, 0.22]], "moved_with_spin": false, "rise_in_the_cell's_pressure_from_start_to_top_GPa": -0.3, "estimated_change_at_a_relaxed_volume_eV": {"barrier": 0.0}}}], "run_times": ["r²SCAN relaxations and elastic bands in our DFT code, for a hop into a vacancy, 2 runs (111 atoms): 35 to 80 s each on one H200.", "searches for lower electronic states, and single points in r²SCAN, PBEsol and RPBE, in our DFT code, 5 runs (111 to 112 atoms): 36 to 115 s each on one H200.", "a search for paths on the learned potential PET-MAD-S 1.6 (111 atoms): 840 s on 4 vCPUs (AMD EPYC).", "r²SCAN relaxations in our DFT code, of a guest on the host's site (112 atoms): 312 s on 8 vCPUs (Intel Xeon).", "r²SCAN relaxation of an element's crystal in our DFT code, 2 runs (1 atoms): 9 to 11 s each on 8 vCPUs (AMD EPYC).", "PBEsol relaxation of an element's crystal in our DFT code, 2 runs (1 atoms): 7 to 8 s each on 8 vCPUs (AMD EPYC).", "RPBE relaxation of an element's crystal in our DFT code, 2 runs (1 atoms): 8 to 9 s each on 8 vCPUs (AMD EPYC).", "searches for lower electronic states, and single points in r²SCAN, PBEsol and RPBE, in our DFT code (112 atoms): 43 s on one H100."]}